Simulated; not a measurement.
{"formula": "Ag2MgSiS4", "space_group": "I-4", "property": "lattice thermal conductivity", "of": {"temperature_K": 600}, "method": {"name": "the phonons' Boltzmann equation with three-phonon, four-phonon and isotope scattering, and wave-like tunnelling between branches, on forces from r²SCAN", "program": "The DFT code, phono3py 4.13 and FourPhonon 1.3, with our own scripts for the force constants", "known_error": "In our tests near 300 K, some in PBEsol, crystals that were too anharmonic for this method or had imaginary modes came out at 0.3 to 4 times the measured value."}, "notes": ["The crystal is taken as perfectly ordered, and any mixing of its elements on one kind of site, as in a solid solution, would usually lower the conductivity, and greatly if their masses differ widely.", "An element's sites are numbered in the order in which the structure lists them.", "Wavevectors q are in the reciprocal axes of the conventional cell.", "The remaining notes are on the crystal's structure and ground state.", "r²SCAN puts Cu's and Ag's filled d levels too high, so such a compound's gap is typically 0.6 to 1.1 eV too narrow, and can close."], "caution": "Some of these results are doubtful; see the notes after them.", "values": {"conductivity_W_per_m_K": null}, "structure": {"cell": {"a": 5.714, "c": 10.617}, "sites": [["Ag", "2a", 0, 0, 0], ["Ag", "2c", 0, 0.5, 0.25], ["Mg", "2b", 0, 0, 0.5], ["Si", "2d", 0, 0.5, 0.75], ["S", "8g", 0.2088, 0.276, 0.6348]], "relaxed_in": "r²SCAN", "starting_structure": "a calculated one from the Alexandria database"}, "ground_state": {"method": "r²SCAN", "program": "dft", "energy_above_hull_meV_per_atom": 6, "magnetic_order": "none"}, "notes_on_the_results": {"notes": ["The conductivity isn't settled, since at 600 K the calculated widths of its phonons are on average 11.6% of their frequencies, and we trust this perturbation theory only up to 8%. Without four-phonon scattering, whose calculated rates are unsure once they are so high, the mean width would be 7.0%. The fitted force constants give no imaginary phonon.", "The solution itself came to 0.49 W/(m K), as a mean over directions. That and the figures below may be far off, and count as no values. In our tests, crystals that were too anharmonic mostly came out at 0.4 to 0.9 times their measured conductivities, but CuI at 4 times. The force constants were fitted to the forces in 178 randomly displaced supercells, with Born charges found by perturbation theory with r²SCAN.", "By direction, the solution came to 0.50 W/(m K) in the plane of a and b, and 0.48 along c.", "The heat capacity is 1.85 MJ/(m³ K). In displacements as large as classical thermal motion's, the cubic forces are 29% of the harmonic ones. The strongest bonds set that figure, which says little of a loosely held atom. Over all the modes, most of which carry little heat, the phonons' widths are on average 11.6% of their frequencies, and would be 7.0% without four-phonon scattering. Four-phonon collisions make 44% of the scattering of those that carry the heat.", "Half of the heat is carried by phonons below 39 cm⁻¹, and nine tenths below 277, in a spectrum that reaches 533 and whose widest gap runs from 412 to 492. Half is carried by free paths of over 1.3 nm, in modes that hold 2.0% of the heat capacity. Half is carried by phonons that are faster than 1.5 km/s, and half by those that live longer than 1.3 ps. These medians follow whichever modes still carry the heat, so more scattering can raise them.", "By frequency, in steps of 50 cm⁻¹ from zero, the shares of the heat are 61, 10, 11, 3, 4, 4 and 3%, with 4% above 350. By branch, counted from the lowest at each wavevector, the first 6 carry 20, 21, 10, 5, 10 and 4%, and the other 18 together 30%.", "These are the 8 modes with the largest shares of the heat on this mesh of 1,210 wavevectors, each with its number of equivalent wavevectors, its frequency, speed and lifetime, and their joint share: branch 2 at q = (1/11, 0, 0), ×4, 12 cm⁻¹, 2.3 km/s, 15 ps, 5.0%; branch 1 at q = (1/11, 0, 1/5), ×8, 14 cm⁻¹, 1.6 km/s, 14 ps, 4.5%; branch 3 at q = (1/11, 0, 0), ×4, 24 cm⁻¹, 4.2 km/s, 2.3 ps, 2.6%; branch 3 at q = (0, 0, 1/5), ×2, 27 cm⁻¹, 3.7 km/s, 4.5 ps, 2.4%; branch 1 at q = (1/11, 0, 0), ×4, 10 cm⁻¹, 2.0 km/s, 9.0 ps, 2.2%; branch 1 at q = (1/11, 1/11, 0), ×4, 13 cm⁻¹, 1.7 km/s, 14 ps, 2.1%; branch 1 at q = (1/11, 1/11, 1/5), ×8, 16 cm⁻¹, 1.7 km/s, 6.3 ps, 1.9%; branch 2 at q = (1/11, 1/11, 1/5), ×8, 18 cm⁻¹, 1.7 km/s, 5.9 ps, 1.9%. The modes nearest Γ also stand for the longer waves that the mesh misses, so their shares, and those of the lowest frequencies, depend on the mesh. The four-phonon rates are sampled at random, so the lifetime and share of a mode that is scattered mostly that way can be far off.", "It would be 54% higher without four-phonon scattering, the same with one isotope of each element, and the same by relaxation times, which treat every collision as resisting the flow. Tunnelling between modes gives 56% of it, or 0.28 W/(m K), which is left out of the shares of the heat above. Our own correction for the longest sound waves, which phono3py's mesh samples poorly, gives 5% of the conductivity. In grains of 100 nm, whose walls scatter every phonon, it is 0.48 W/(m K), or 98% as much. Of the heat in those grains, tunnelling aside, half is carried below 42 cm⁻¹ and nine tenths below 280, and the lowest three branches carry 48%. With the bulk crystal's tunnelling, the conductivity within such a grain is 0.48 W/(m K) along a, 0.48 along b and 0.46 along c. Tunnelling isn't calculated again for the mean values without four-phonon scattering, with one isotope of each element and in grains, but is held at 0.28 W/(m K).", "By the fitted force constants, the lowest optical mode at Γ is 32 cm⁻¹, moving the atoms mostly perpendicular to c, with 82% of its kinetic energy on Ag (44% on Ag2 and 38% on Ag1) and 15% on S; and the lowest mode of the waves that double the cell, at q = (1/2, 0, 1/2), is 33 cm⁻¹, with 82% of its kinetic energy on Ag (56% on Ag2 and 25% on Ag1) and 15% on S. Under 40 cm⁻¹ the fit can be off by tens of cm⁻¹, and can hide a weak instability.", "At 600 K its phonons are strongly damped. Heat then also shifts their frequencies, which is left out, and can change the value by a third or more.", "A separate calculation of its harmonic spectrum, by frozen waves, found no imaginary mode at its own wavevectors."]}, "run_times": {"this_property": ["Drawing of randomly displaced supercells: 1 s on 4 vCPUs (Intel Xeon).", "r²SCAN single point, 66 runs: from 9 s to 21 s (both of those: 40 atoms, 9 k-points) on 16 vCPUs, summing to 13 min.", "r²SCAN single point, 116 runs: from 13 s (24 atoms, 12 k-points) to 60 s (32 atoms, 12 k-points) on 4 vCPUs, summing to 44 min.", "r²SCAN DFPT permittivity and Born charges with their ground state (8 atoms, 5×5×5 k-mesh, further k-points of its own for the field's response): 17 s on 16 vCPUs (AMD EPYC).", "phono3py and FourPhonon, phonon Boltzmann transport with three-phonon scattering and randomly sampled four-phonon processes, after a fit of force constants to given forces (8 atoms, 1,210 three-phonon q-points): 2.0 min on 16 vCPUs (AMD EPYC).", "Together these used 7.1 vCPU-hours."]}}